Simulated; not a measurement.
{"formula": "Cu2ZnB2O6", "space_group": "P2_1/c", "property": "Bader charges", "method": {"name": "r²SCAN+U (U = 3 eV on Cu), with Bader's analysis of the density", "program": "our DFT code", "known_error": "In our tests on over 100 crystals, our DFT code's and VASP's mean charges of an element differed by 0.01 e in the median, and by about 0.3 e at most, in perchlorates, where our DFT code's match a calculation with all the electrons."}, "notes": ["Sites are numbered by element in the order of the structure's list, and are given only where an element's atoms differ by 0.05 e or more.", "A Bader charge is not an oxidation state: in a salt it's usually smaller, and in an alloy it also counts how the atoms share the space.", "Our own script averages the atoms' charges, and gives any maximum of the density on a bond between two like atoms of a non-metal or metalloid to those atoms.", "The remaining notes are on the crystal's structure and ground state.", "In our tests on ten oxides and oxychlorides of divalent Cu, the gap in r²SCAN with a U missed measured ones by 0.4 eV on average, and was from 1.0 too narrow to 0.4 too wide.", "r²SCAN+U can choose the wrong magnetic order, or give one to a crystal that really has none."], "structure": {"cell": {"a": 3.252, "b": 14.861, "c": 9.166, "beta": 94.71}, "sites": [["Cu", "4e", 0.1663, 0.2406, 0.1216], ["Cu", "4e", 0.1948, 0.0432, 0.6368], ["Zn", "4e", 0.2857, 0.6381, 0.6323], ["B", "4e", 0.3161, 0.6522, 0.0952], ["B", "4e", 0.346, 0.0799, 0.1656], ["O", "4e", 0.1591, 0.1164, 0.0414], ["O", "4e", 0.1788, 0.5733, 0.0361], ["O", "4e", 0.1872, 0.1558, 0.738], ["O", "4e", 0.2761, 0.7333, 0.0281], ["O", "4e", 0.3973, 0.506, 0.7053], ["O", "4e", 0.4842, 0.1519, 0.2627]], "relaxed_in": "r²SCAN+U (U = 3 eV on Cu)", "starting_structure": "a calculated one from the Materials Cloud three-dimensional crystals database, as copied in the data set Massive Atomic Diversity"}, "values": {"mean_charges_e": {"Cu": 1.23, "Zn": 1.41, "B": 2.42, "O": -1.45}, "charges_of_unlike_sites_e": {"O1": -1.48, "O2": -1.46, "O3": -1.2, "O4": -1.47, "O5": -1.49, "O6": -1.6}, "mean_basin_volumes_Å3": {"Cu": 9.9, "Zn": 9.2, "B": 1.5, "O": 13.1}}, "ground_state": {"method": "r²SCAN+U", "program": "our DFT code", "energy_above_hull_meV_per_atom": 42, "magnetic_order": "antiferromagnetic"}, "run_times": {"this_property": ["Our DFT code, r²SCAN+U single point with Bader charges (44 atoms, 96 k-points, spin-polarised): 2.8 min on 16 vCPUs (AMD EPYC)."]}}